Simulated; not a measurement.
{"formula": "CrVMoO6", "space_group": "P4_2nm", "property": "effective masses", "method": {"name": "r²SCAN+U without spin–orbit coupling or phonons, as the bare bands' conductivity masses, averaged over each edge's carriers at 300 K", "program": "The DFT code and BoltzTraP2 26.3.1", "known_error": "We have no test on magnets, whose masses depend strongly on the functional and the U."}, "notes": ["A carrier's mass is the harmonic mean over directions.", "The distance to the next band is the least at one k-point, among the states within 0.1 eV of the edge.", "A density-of-states mass is that of one band with both spins which would hold as many carriers.", "The moments are held in their order, which a real crystal may have lost at 300 K. Another order, even of nearly the same energy, can halve or double a heavy mass.", "These masses can depend strongly on the U, and with the same U two codes differed by a quarter in one of our tests. Real carriers in such a crystal may hop as small polarons, which are left out.", "Coordinates of k are in the reciprocal axes of the conventional cell.", "The remaining notes are on the crystal's structure and ground state.", "The gap in r²SCAN+U may be too narrow, but a U on Mo or W can also open a gap in a crystal that is really a metal.", "r²SCAN+U can choose the wrong magnetic order, or give one to a crystal that really has none."], "caution": "Some of these results are doubtful; see the notes after them.", "structure": {"cell": {"a": 4.512, "c": 9.121}, "sites": [["Cr", "2a", 0, 0, 0], ["V", "2a", 0, 0, 0.3356], ["Mo", "2a", 0, 0, 0.665], ["O", "4c", 0.1946, 0.1946, 0.498], ["O", "4c", 0.1992, 0.1992, 0.1681], ["O", "4c", 0.2032, 0.2032, 0.8344]], "relaxed_in": "r²SCAN+U (U = 1 eV on Cr, 1 eV on V and 2.7 eV on Mo)", "starting_structure": "a calculated one from the Alexandria database"}, "values": {"electron_mass_mₑ": 1.1, "electron_masses_by_direction_mₑ": {"in the ab plane": 1.2, "along c": 0.87}, "electron_density_of_states_mass_mₑ": 1.6, "effective_density_of_conduction_states_at_300_K_per_cm3": 5.1e+19, "conduction_bottom_at": "near k = (0.24, 0.24, 0)", "distance_to_the_next_conduction_band_of_its_spin_eV": 0.7, "distance_to_the_conduction_bottom_of_the_other_spin_eV": 1.15, "hole_mass_mₑ": 2.6, "hole_masses_by_direction_mₑ": {"in the ab plane": 2.4, "along c": 3.4}, "hole_density_of_states_mass_mₑ": 10, "effective_density_of_valence_states_at_300_K_per_cm3": 8.2e+20, "valence_top_at": "M", "distance_to_the_next_valence_band_of_its_spin_eV": 0.0, "distance_to_the_valence_top_of_the_other_spin_eV": 0.84}, "ground_state": {"method": "r²SCAN+U", "program": "dft", "energy_above_hull_meV_per_atom": 0, "magnetic_order": "ferromagnetic"}, "notes_on_the_results": {"notes": ["Two bands of one spin meet at the valence top, to within 5 meV.", "HSE06 puts the valence top near k = (0.4, 0, 0), so the holes' masses may differ from these.", "The gap of these bands, 0.58 eV, is well under HSE06's, 1.11, but HSE06 can overstate the gaps of such compounds, so either may be the nearer.", "The real crystal may be a metal, without these band edges.", "The remaining notes are on the crystal's structure and ground state.", "The gap depends on the magnetic order: on the k-points of the final runs in r²SCAN+U, an order with opposed spins at +17.4 meV per Cr or V or Mo atom has a gap about 0.3 eV wider than the given order's."]}, "run_times": {"this_property": ["r²SCAN+U single point with band energies, 6 runs (18 atoms, 192 k-points, spin-polarised): from 20 s (bands at 40 k-points) to 72 s (bands at 320 k-points) on 16 vCPUs (AMD EPYC), summing to 4.8 min.", "r²SCAN+U single point with band energies (18 atoms, 192 k-points, bands at 1 k-point, spin-polarised): 45 s on 4 vCPUs (AMD EPYC).", "BoltzTraP2, band interpolation and Boltzmann transport (18 atoms, 8 bands, 638 irreducible k-points): 34 s on 4 vCPUs (AMD EPYC).", "Together these used 83 vCPU-minutes."]}}